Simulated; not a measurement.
{"formula": "YCo3Ni2", "space_group": "P6/mmm", "property": "optical response and colour of a metal", "method": {"name": "r²SCAN", "program": "dft", "known_error": "In our tests on 21 metals, its reflectance near 633 nm missed the measured one by 4 percentage points in the median, but by 19 to 28 in copper, TiN and AuAl₂, and in an earlier test by 38 in VN."}, "notes": ["The spectrum is that of independent particles, without local fields or spin–orbit coupling. The free electrons' damping isn't calculated, but taken as 0.1 eV. The transitions between bands are smeared by 0.1 eV, and their lifetimes, which would smooth peaks and dips, are left out.", "A reflectance is a flat surface's at normal incidence, and the colour is that of its mirror reflection in daylight. They and ε are means over polarisations. The film is free-standing and has that mean ε, and the sunlight is AM1.5G. The sphere is far smaller than the wavelength, and a value for a range is a mean over photon energy.", "These are the figures of the magnetic order that is given, and can change much with that order. The plasma energy and colour can be far off if the moments are false.", "The lowest plasmon is taken as the first energy at which ε₁ rises through zero with an ε₂ under 2, or under 5 if that zero is sharp. The strongest peak of energy loss can lie far higher. Over 8 eV ε₁ often grazes zero, so the plasmon can be many eV wide, and another zero could have counted. Its energy hasn't been tested against measurement.", "The remaining notes are on the crystal's structure and ground state.", "r²SCAN puts the magnetic metals Cr, Fe and Co too low in energy beside many of their compounds, so one that has been made can seem unstable, most of all where that element is among its competing phases.", "r²SCAN can give a metal moments that are too large, or that the real one lacks, and can choose the wrong order."], "values": {"unscreened_plasma_energy_of_free_electrons_eV": 4.39, "least_unscreened_plasma_energy_over_polarisations_eV": 4.25, "polarisation_of_plasmon_and_onset": "none, as they are those of the mean ε", "lowest_plasmon_eV": 8.73, "interband_onset_eV": null, "reflectance_percent": {"450 nm": 60, "550 nm": 61, "633 nm": 61, "650 nm": 61}, "permittivity_at_633_nm": {"ε1": -5.9, "ε2": 23}, "interband_ε2": {"0.5 eV": 91, "0.75 eV": 67, "1 eV": 42, "1.25 eV": 31, "1.5 eV": 25, "2 eV": 22, "3 eV": 13, "5 eV": 6.1}, "plasmonic_quality_−ε1/ε2_at_633_nm": 0.26, "colour_CIELAB": {"L*": 82, "a*": -1, "b*": 0, "C*": 1}, "sunlight_absorbed_by_an_opaque_piece_percent": 35, "daylight_through_a_10_nm_film_percent": 20, "width_of_hyperbolic_range_eV": 0.0, "absorption_of_a_small_sphere_in_water_um2_per_um3": {"400 to 700 nm": 15, "700 to 1350 nm": 4.6}, "mean_interband_ε2_from_800_to_2500_nm": 49}, "structure": {"cell": {"a": 4.862, "c": 3.995}, "sites": [["Y", "1a", 0, 0, 0], ["Co", "3g", 0.5, 0, 0.5], ["Ni", "2c", "1/3", "2/3", 0]], "relaxed_in": "r²SCAN", "starting_structure": "a calculated one from the Materials Project"}, "ground_state": {"method": "r²SCAN", "program": "dft", "energy_above_hull_meV_per_atom": 49, "magnetic_order": "ferromagnetic"}, "notes_on_the_results": {"notes": ["The free electrons' plasma energy is 4.39 eV (4.2 across c and 4.7 along c). With the transitions between bands, the lowest plasmon lies at 8.73 eV, where the mean ε₁ rises through zero and ε₂, with the free electrons' part, is 1.9.", "The mean ε₂ of the transitions between bands is already over 1 at 0.3 eV, the lowest energy that is looked at, so no onset is given. A clear window, in which it stays under 1 just above the plasmon, is looked for only where the plasmon lies under 5 eV.", "At 633 nm, depending on the polarisation, it reflects 58% across c and 66% along c, a contrast of 9 points by the unrounded values.", "The absorption of a small sphere of it in water has no strong, clear peak between 0.5 and 5 eV, but rises to 77 μm² per μm³ by 5 eV. The sphere's plasmon needs ε₁ near −3.5 and a small ε₂."]}, "run_times": {"this_property": ["r²SCAN single point with independent-particle optics (6 atoms, 1,300 k-points, 110 bands, k·p interpolation between the k-points, spin-polarised): 2.3 min on 4 vCPUs (AMD EPYC)."]}}